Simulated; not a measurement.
{"fragment": "SiH(CH3)3", "formula": "SiC3H10", "covered_by": "Br*, 6 in the cell, or 5.3 a nm²", "face": "Mo(110)", "about": "Part of a network of reactions for the thermal atomic layer deposition of Mo on itself. The slab was cut from the crystal at rev-vdW-DF2's lattice (a = 3.149 Å), and is 6.7 Å thick, with its lowest 50% of atoms held. In rev-vdW-DF2's tests of this slab with Cl, CO and an adatom, a finer k-mesh than the energies' moved an energy of adsorption by up to 0.03 eV (1.5%), a wider cell (where the site was the same) by 0.02 eV (0.8%), and more held layers by 0.02 eV (0.9%), where the percentages are of those energies' mean size. ", "method": "Plane-wave PAW DFT in our DFT code. rev-vdW-DF2 made the structures and vibrations, from starts that learned potentials proposed, and r²SCAN+rVV10, optB88-vdW and RPBE are single points on those structures. optB88-vdW is close kin to rev-vdW-DF2, so their agreement shows little. RPBE has no dispersion, so it binds large fragments too weakly, to the slab and to each other. A star marks what is adsorbed. Energies are electronic, with no zero-point energy unless they say so. PET-MAD ran with D3 dispersion. The slab is Mo64, with its lowest 32 atoms held, in a cell of 1.12 nm² by 27.5 Å, with a dipole correction. Its k-mesh is 2×2 shifted for structures and 3×3 for energies, which are extrapolated from a Gaussian smearing of 0.2 eV. Each energy had a search for lower electronic states. rev-vdW-DF2's also tested for a magnet, and the other methods have spin only where it found one. In a bond or a structure the slab's atoms are marked (s) and the layer's (l), and z is from the slab's highest atom under the layer alone. Atoms count as bonded within 1.22 times the sum of their covalent radii plus 0.1 Å, and hollows of different stacking aren't told apart. Wavenumbers are with the slab held still, so by the reduced mass the stretch of a bond to one of its atoms is too low, by up to about half where that atom is much the lighter. The layer is held still too, so the stretch of a heavy atom's bond to one of its light atoms can be several times too low. The layer's copies are spectators, and whatever the equation names is added to them. Every structure has that same count, which stay whole on the slab but are arranged anew, and its energy is taken against the layer alone, as its own search arranged it, which needn't be the lowest way. What is added can squeeze the spectators into the rest of a small cell, which can cost more than on a wide face at this coverage. Only a metal atom that is added, bare or in a complex, may bond to spectators, and not if one of its ligands is their like. Any other bond to one counts as another species, and so as another step. Whether such a layer would form, or last at a process's temperature, isn't tested here.", "the_layer_alone_in_rev-vdW-DF2": {"copies_by_their_bonds": {"Br to 3 Mo": 6}}, "known_errors": ["Against 9 binding energies of H, O and small molecules on Ru, Rh and Ir, derived from measurements, the mean absolute error was 0.33 eV (29% of the mean size) in rev-vdW-DF2, 0.49 (43%) in r²SCAN+rVV10, 0.33 (29%) in optB88-vdW and 0.29 (25%) in RPBE. In rev-vdW-DF2, all of them were too strong. RPBE's error is mostly that of NH₃ and two alkanes, which it binds too weakly or not at all. In rev-vdW-DF2, 7 differences between them of over 0.2 eV (0.61 on average) were 25% off, and 100% had the right sign. So rev-vdW-DF2 missed our pass mark (0.2 eV and 25%, with differences under 50% off and 85% right in sign). Trends between faces are barely tested. No measured case had a halogen, a precursor or a large ligand, or was on Mo or a compound.", "That check is of clean faces. Among spectators only two values were checked, water's binding among O on Ru and CO's barrier to burning among O on Rh (with 0.44 of a layer, against the measured 0.5), and the mean absolute error was 0.18 eV (20% of the mean size) in rev-vdW-DF2, 0.33 (37%) in r²SCAN+rVV10, 0.18 (21%) in optB88-vdW and 0.27 (30%) in RPBE. These are too few for a pass.", "A lower arrangement may exist. A fragment that is no step's reactant has seldom had such a start.", "Of 161 random states and tops on covered faces, a search twice as long from another seed found one lower by over 0.1 eV for 29 (18%), by 1.12 eV at most, and only a higher one for 25. It found one for 1 of the 2 that had none.", "In 14 random cases with no spin in the narrower cells, VASP's r²SCAN+rVV10 gave the saddles' heights over their two ends within 0.008 eV of this program's on average (1.0% of their mean size), and 0.04 eV at worst."], "search": "The learned potential PET-MAD relaxed 56 starts, and then 48 changes to the lowest. The starts brought the free molecule down onto the layer or into a hole in it, or took its poses from the clean face, so a lower form may lie behind a barrier. Another learned potential relaxed the lowest again. DFT relaxed 5 of the proposed structures.", "reaction": "SiH(CH3)3(g) → SiH(CH3)3*", "its_energy_eV": {"covered": {"rev-vdW-DF2": -0.45, "r²SCAN+rVV10": -0.52, "optB88-vdW": -0.56, "RPBE": 0.75, "range": "1.31 eV, 230% of their mean size (0.11 eV without RPBE)", "signs": "differ, but only by RPBE's"}, "clean": {"rev-vdW-DF2": -0.42, "r²SCAN+rVV10": -0.55, "optB88-vdW": -0.48, "RPBE": 0.44}}, "rise_from_the_clean_face_eV": {"rev-vdW-DF2": -0.02, "r²SCAN+rVV10": 0.03, "optB88-vdW": -0.08, "RPBE": 0.31, "range": "0.39 eV, 355% of their mean size (0.11 eV without RPBE)", "signs": "differ, but only by RPBE's"}, "in_rev-vdW-DF2": {"bonded": "H to 1 Mo", "bonded_on_the_clean_face": "no bond to the slab", "bonds_to_the_slab_Å": {"H6–Mo(s)": [2.02]}, "own_bonds_Å": {"C1–Si5": 1.88, "Si5–H6": 1.56, "Si5–C7": 1.87, "Si5–C11": 1.88}, "bader_charge_e": 0.0, "bader_charges_e": {"C1": -0.73, "Si5": 2.72, "C7": -0.73, "C11": -0.71}, "work_function_eV": {"the_layer_alone": 4.43, "with_it": 3.92}, "wavenumbers_cm-1": "47 65 83 98 114 140 147 160 176 221 237 249 551 598 636 677 694 702 775 799 833 840 853 1231 1233 1243 1387 1389 1395 1401 1405 1415 1860 2924 2937 2938 2990 3008 3010 3015 3033 3041", "to_the_nearest_spectators_Å": ["H10–Br(l) 2.90", "H13–Br(l) 3.03", "H9–Br(l) 3.06"], "structure_Å": "C1 0.00 0.00 3.56; H2 -0.04 -0.44 4.57; H3 -0.94 0.54 3.38; H4 0.05 -0.83 2.83; Si5 1.48 1.15 3.44; H6 1.58 1.75 2.00; C7 3.11 0.32 3.85; H8 2.97 -0.37 4.69; H9 3.85 1.08 4.14; H10 3.53 -0.25 3.01; C11 1.27 2.59 4.62; H12 0.35 3.16 4.46; H13 2.12 3.28 4.56; H14 1.25 2.18 5.64; Mo(s) 1.51 1.58 -0.01; Br(l) 2.19 -2.65 2.07; Br(l) 2.16 5.03 2.08; Br(l) 5.70 2.36 2.06"}, "notes": ["SiH(CH3)3* is bound differently on the clean face (no bond to the slab), so the two faces' values are of unlike states."], "doubts": ["Some of these results are doubtful; see the notes after them."], "notes_on_the_results": {"doubts": ["In rev-vdW-DF2 2 of 5 starts of SiH(CH3)3* on the clean face didn't stay as they were. The lowest of those became Si(CH3)3* + H*, 1.54 eV below the given state, which may be short-lived.", "On PET-MAD 35 of 112 starts of SiH(CH3)3* on the clean face broke up, so it may split as it lands. Its state is only the lowest that stayed whole."]}, "run_times": ["a search for a fragment's layers with the learned potential PET-MAD (78 atoms): 1,186 s on 16 vCPUs (AMD EPYC).", "anneals by molecular dynamics, and relaxations with a learned potential, and not DFT (70 atoms): 137 s on one shared H100.", "relaxations with a learned potential, and not DFT, 2 runs (70 to 84 atoms): 1 to 2 s each on one shared H100.", "rev-vdW-DF2 relaxation of a slab in our DFT code, 10 runs (70 to 84 atoms): 35 to 266 s each on 16 vCPUs (AMD EPYC, Intel Xeon).", "rev-vdW-DF2 single point on a slab in our DFT code, with a search for lower electronic states, 4 runs (70 to 84 atoms): 36 to 681 s each on 16 vCPUs (AMD EPYC, Intel Xeon).", "a search for a fragment's poses with the learned potential PET-MAD (78 atoms): 502 s on 16 vCPUs (Intel Xeon).", "a search for a fragment's poses among spectators with the learned potential PET-MAD (84 atoms): 463 s on 16 vCPUs (Intel Xeon).", "r²SCAN+rVV10 single point on a slab in our DFT code, with a search for lower electronic states, 2 runs (70 to 84 atoms): 293 to 422 s each on 16 vCPUs (Intel Xeon).", "optB88-vdW single point on a slab in our DFT code, with a search for lower electronic states, 2 runs (70 to 84 atoms): 40 to 215 s each on 16 vCPUs (AMD EPYC, Intel Xeon).", "RPBE single point on a slab in our DFT code, with a search for lower electronic states, 2 runs (70 to 84 atoms): 38 to 106 s each on 16 vCPUs (AMD EPYC, Intel Xeon).", "rev-vdW-DF2 force constants of an adsorbate by finite differences in our DFT code, 3 runs (84 atoms): 498 to 1,205 s each on 16 vCPUs (AMD EPYC, Intel Xeon)."]}